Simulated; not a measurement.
{"formula": "Y2FeSn6", "space_group": "Cmmm", "property": "relaxed structure and formation energy", "method": {"name": "r²SCAN", "program": "dft", "known_error": "On magnetic metals in our tests, it missed measured formation enthalpies by 0.08 eV per atom and volumes by 2% on average. Its competing phases and elements may have used any of our builds. Put on one zero, their energies agreed within 0.13 meV per atom in nine of ten, but about one magnetic run in fifty ended in another state."}, "notes": ["A learned potential took the relaxation's first steps, and DFT finished it. No distortion of lower symmetry was looked for, except any that an order of spins or orbitals brings, so the crystal may be unstable against one.", "The values with spin–orbit coupling rest on a further run, with no atom moved and the spins started along c. All the others leave it out.", "The hull is built from a list of measured and predicted phases of these elements, in the same method. Most of those were relaxed by a learned potential and then loosely by DFT, which in a few left the potential's cell as it was.", "In our tests the cohesive energies of 22 transition metals missed by 0.4 eV per atom on average, and a compound carries its elements' errors in proportion.", "The states at the Fermi level are averaged over about 0.1 eV.", "A label such as Sn1 counts that element's sites, in the structure's order.", "The formation energy is relative to hcp Y (ferromagnetic in r²SCAN, unlike the real metal; the moments lower that metal by about 40 meV per Y atom), ferromagnetic bcc Fe and grey Sn.", "Our list of phases has no other structure of this formula, so none was compared.", "r²SCAN puts the magnetic metals Cr, Fe and Co too low in energy beside many of their compounds, so one that has been made can seem unstable, most of all where that element is among its competing phases. In our tests, the formation energies of CoSb, Co₂P, Zr₂Co, HfCo₂, FeGe, FeSi and Cr₃Si lay about 0.1 to 0.2 eV per atom above measured ones, but those of Pt's alloys with Cr or Fe (CrPt₃, FePt, FePt₃ and Fe₃Pt) lay about as far below. r²SCAN puts grey tin, the reference for Sn, about 0.1 eV per atom too far below white tin, the metal (against the real difference in Mehl et al., arXiv:2010.07168). So a metal's formation energy can be about 0.1 eV too high for each Sn atom, as our fit to measured intermetallics also finds, with a wide scatter. That changes its energy above the hull only where elemental Sn is a competing phase.", "r²SCAN can give a metal moments that are too large, or that the real one lacks, and can choose the wrong order."], "values": {"formation_energy_eV_per_atom": -0.38, "energy_above_hull_meV_per_atom": 47, "cohesive_energy_eV_per_atom": 3.99, "band_gap_eV": 0.0, "states_at_fermi_level_per_eV_per_atom": 0.39, "unenhanced_sommerfeld_coefficient_mJ_per_K2_per_mol_of_atoms": 0.91, "density_g_per_cm3": 7.03, "volume_Å3_per_atom": 24.82, "magnetic_order": "antiferromagnetic", "kind_of_order_is_decided_in_this_method": true, "net_moment_μB_per_formula_unit": 0.0, "formation_energy_with_spin_orbit_eV_per_atom": -0.38, "band_gap_with_spin_orbit_eV": 0.0, "states_at_fermi_level_with_spin_orbit_per_eV_per_atom": 0.39, "dimensions_of_bonding": 3, "is_polar": false, "nearest_neighbours_Å": {"Fe–Sn": 2.72, "Sn–Sn": 2.95, "Y–Sn": 3.19}, "neighbours": {"Y": "10 Sn at 3.19 to 3.48 Å", "Fe": "8 Sn (4 at 2.72 and 4 at 2.74 Å) [cube]", "Sn1": "2 Fe at 2.74 Å (108° apart), 5 Sn (4 at 3.11 and 1 at 3.22 Å) and 2 Y at 3.30 Å", "Sn2": "2 Fe at 2.72 Å (106° apart), 5 Sn (4 at 3.11 and 1 at 3.28 Å) and 2 Y at 3.31 Å", "Sn3": "2 Sn at 2.95 Å and 6 Y (4 at 3.19 and 2 at 3.48 Å)"}, "lowest_mixture_of_other_formulas": [{"formula": "Y2Sn5", "space_group": "Pmmn", "share_of_atoms": 0.778, "formation_energy_eV_per_atom": -0.549, "structure_is_by_analogy": true}, {"formula": "Fe", "share_of_atoms": 0.111}, {"formula": "Sn", "share_of_atoms": 0.111}], "energy_above_that_mixture_meV_per_atom": 47}, "structure": {"cell": {"a": 4.352, "b": 23.124, "c": 4.439}, "sites": [["Y", "4i", 0, 0.1768, 0], ["Fe", "2c", 0.5, 0, 0.5], ["Sn", "4i", 0, 0.4303, 0], ["Sn", "4j", 0, 0.0709, 0.5], ["Sn", "4j", 0, 0.2929, 0.5]], "relaxed_in": "r²SCAN", "before_relaxation": {"source": "a calculated one from the Open Quantum Materials Database", "space_group": "Cmmm", "cell": {"a": 4.362, "b": 23.002, "c": 4.452}, "sites": [["Y", "4i", 0, 0.178, 0], ["Fe", "2c", 0.5, 0, 0.5], ["Sn", "4i", 0, 0.4307, 0], ["Sn", "4j", 0, 0.0703, 0.5], ["Sn", "4j", 0, 0.2943, 0.5]]}}, "run_times": {"relaxation_and_ground_state": ["The learned potential PET-OMat, first guess at the structure, which DFT may not use (9 atoms): 7 s on 4 vCPUs (Intel Xeon).", "r²SCAN single point, 4 runs (9 atoms): from 15 s (160 k-points, light settings) to 30 s (160 k-points, spin-polarised, light settings) on 4 vCPUs (AMD EPYC), summing to 86 s.", "r²SCAN single point, 12 runs (spin-polarised): from 10 s (9 atoms, 288 k-points, light settings) to 57 s (18 atoms, 240 k-points) on 16 vCPUs (AMD EPYC), summing to 4.1 min.", "r²SCAN relaxation, 2 runs (spin-polarised): 19 s (9 atoms, 243 k-points, 6 steps) and 83 s (18 atoms, 240 k-points, 4 steps) on 16 vCPUs (AMD EPYC).", "r²SCAN single point (18 atoms, 240 k-points, spin-polarised): 4.0 min on 16 vCPUs (AMD EPYC).", "r²SCAN relaxation (18 atoms, 240 k-points, spin-polarised, 4 steps): 6.4 min on 32 vCPUs (AMD EPYC).", "r²SCAN single point with band energies (18 atoms, 240 k-points, bands at 183 k-points, spin-polarised): 2.0 min on 16 vCPUs (AMD EPYC).", "r²SCAN single point with density of states (18 atoms, 48 k-points, 384-point k-mesh for the density of states, spin-polarised): 50 s on 16 vCPUs (AMD EPYC).", "r²SCAN+SOC single point with density of states (18 atoms, 48 k-points, 384-point k-mesh for the density of states): 2.3 min on 16 vCPUs (AMD EPYC).", "Together these used 7.5 vCPU-hours."]}}